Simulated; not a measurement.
{"formula": "Li2UO4", "space_group": "Pnma", "property": "elastic stiffness", "method": {"name": "r²SCAN, from the stresses under strains of about 1% with the atoms relaxed, at 0 K", "program": "dft", "known_error": "In our tests of r²SCAN on semiconductors and insulators without moments, the bulk modulus was typically 6% from the measured one (167 crystals), and the shear modulus 4%, mostly too high (57)."}, "notes": ["The constants are the independent ones, in Voigt's notation, with x along a and y in the plane of a and b.", "The first three moduli are a polycrystal's, as Hill's means of Reuss's and Voigt's bounds, and they give the sound speeds and the Debye temperature. The hydrostatic bulk modulus is a single crystal's, in the limit of zero pressure. The minimum conductivity is Cahill's estimate of what vibrations alone would carry in the same solid fully disordered, at high temperature, and isn't the crystal's.", "An elastically stable crystal can still have unstable vibrations.", "The values leave out spin–orbit coupling.", "The remaining notes are on the crystal's structure and ground state.", "Where empty 5f levels set the gap, that in r²SCAN can be far narrower than a hybrid functional's, and we haven't tested it against measurement.", "With spin–orbit coupling a gap in r²SCAN is usually too narrow, so it needn't be nearer the real one than the gap without."], "structure": {"cell": {"a": 10.513, "b": 6.061, "c": 5.11}, "sites": [["Li", "4a", 0, 0, 0], ["Li", "4c", 0.0746, 0.25, 0.4566], ["U", "4c", 0.262, 0.25, 0.0114], ["O", "4c", 0.1033, 0.25, 0.8212], ["O", "4c", 0.413, 0.25, 0.2201], ["O", "8d", 0.1636, 0.0142, 0.2653]], "relaxed_in": "r²SCAN", "starting_structure": "a measured one from the Crystallography Open Database"}, "values": {"bulk_modulus_GPa": 80.5, "shear_modulus_GPa": 43.6, "young_modulus_GPa": 111, "poisson_ratio": 0.27, "elastically_stable": true, "elastic_constants_GPa": {"C11": 165, "C12": 44.8, "C13": 38.1, "C22": 151, "C23": 50.5, "C33": 142, "C44": 61.4, "C55": 25.6, "C66": 34.7}, "density_g_per_cm3": 6.44, "hydrostatic_bulk_modulus_GPa": 80.4, "bulk_modulus_bounds_GPa": [80.4, 80.6], "shear_modulus_bounds_GPa": [41.1, 46.0], "universal_anisotropy_index": 0.59, "bulk_over_shear_modulus": 1.85, "young_moduli_along_x_y_z_GPa": [147, 127, 122], "linear_compressibilities_along_x_y_z_per_TPa": [3.95, 3.91, 4.58], "longitudinal_sound_speed_km_per_s": 4.64, "transverse_sound_speed_km_per_s": 2.6, "mean_sound_speed_km_per_s": 2.89, "debye_temperature_K": 380, "minimum_lattice_thermal_conductivity_W_per_m_K": 1.1}, "ground_state": {"method": "r²SCAN", "program": "dft", "energy_above_hull_meV_per_atom": 0, "magnetic_order": "none"}, "run_times": {"this_property": ["r²SCAN relaxation in a fixed cell for the elastic constants, 2 runs (28 atoms, 72 k-points): 10 s (1 step) and 66 s (7 steps) on 16 vCPUs (AMD EPYC).", "r²SCAN relaxation in a fixed cell for the elastic constants, 2 runs (28 atoms, 72 k-points, 7 steps): 4.0 to 4.8 min each on 4 vCPUs (Intel Xeon).", "r²SCAN relaxation in a fixed cell for the elastic constants, 3 runs (28 atoms, 72 k-points): from 11 s (6 steps) to 12 s (7 steps) on one H100 GPU, summing to 35 s.", "Together these used 56 vCPU-minutes and 35 s of an H100."]}}